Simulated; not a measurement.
{"title": "On Ni(111) with an adatom, one Ni atom takes 2 PF₃", "sort": "ligands on a metal's adatom", "process": "A model of a step in thermal atomic layer etching. Materials and reagents are varied systematically, so this pair needn't be a known or workable etch.", "surface": "Ni(111) with an adatom. The reacting atom is the added Ni. It starts with 3 Ni as neighbours.", "notation": "Each energy is that of its equation's right side less the left, so it's negative where energy is released. What isn't in square brackets is a gas.", "series": [{"series": "On metals with an adatom, a metal atom takes 2 PF₃", "what_changes": "the surface", "here": "Ni(111) with an adatom"}, {"series": "On a face-centred cubic metal's (111) face with an adatom, a metal atom takes 2 PF₃", "what_changes": "the metal", "here": "Ni"}, {"series": "On Ni(111) with an adatom, one Ni atom takes one PF₃ after another", "what_changes": "their number", "here": 2}], "method": {"slab": "The slab was cut from the crystal at r²SCAN+rVV10's lattice, with 3 atomic layers, of which the lowest is held at the bulk's places. One further atom sits where the crystal would go on. For this record DFT relaxed all but the 25 held atoms of the slab's 76 (Ni₇₆), in a periodic cell of 12.25 by 12.25 Å at 60° (1.30 nm²) that is 25 Å high.", "dft": "Plane-wave PAW DFT in our DFT code, with a cutoff of 570 eV (around which the plane waves fade out), a 3×3 mesh of k-points centred on Γ, Gaussian smearing of 0.1 eV and a dipole correction. Each gas is one molecule in a box, at the same cutoff. Structures were converged on r²SCAN+rVV10's own forces, to 0.03 eV/Å unless a doubt says otherwise, by our optimiser, in which a learned potential only chooses the next point. Each energy is then a single point with a search for lower electronic states, magnetic ones included. That search keeps the metal's magnetic order.", "search": "Each changed surface was searched with the potential PET-MAD-S 1.6, learned from r²SCAN without spin, with D3(BJ) added, in 144 relaxations from random starts, short hot dynamics and ligands placed anew. The lowest forms were then annealed and ranked again by a second learned potential, for further starts. Only forms in which every ligand is whole and bonded to the reacting atom, and no other metal atom has moved by over 1.6 Å, were counted. Each ligand also had to be no more than 0.3 Å further from the adatom than from the terrace. Molecules' shapes and spins were searched with the learned potential OrbMol-v2. DFT relaxed the lowest one or few of each, and its own lowest is given. A lower form may exist.", "crystal": "The bulk crystal is Ni in the space group Fm-3m, relaxed in r²SCAN+rVV10, with a 23×23×23 mesh of k-points."}, "known_errors": ["This sort of step hasn't been checked against measurements on surfaces.", "A search with twice the effort and another seed led DFT to a form of one of the changed surfaces over 0.1 eV lower in 11 of 46 repeated cases (by up to 1.33 eV). Those repeats were made without any deeper search. On halides, slabs with 1.5 to 2.1 times the atoms changed 12 cases' energies by 0.076 eV on average (2.1% of their mean size), and by at most 0.22. VASP, on the same structures and where it found the same total moments, changed 26 cases' energies by 0.035 eV on average (1.3% of their mean size), and by at most 0.18. A finer k-mesh changed 24 cases' energies by 0.007 eV on average (0.2% of their mean size), and by at most 0.08.", "Molecules and crystals passed our check of the changes between like cases, against measured or tabulated enthalpies, which include the vibrations that these energies lack. r²SCAN+rVV10's mean errors, with their shares of the enthalpies' mean size, were 0.17 eV (5%) for 19 sublimations of halides, 0.10 eV (9%) for 13 gaseous dimers and adducts, 0.31 eV (33%) for 9 gas reactions that each exchange two to four F for Cl (half of it from InF₃ alone) and 0.33 eV (35%) for 4 reactions that form gaseous acetylacetonates. In the first two groups its values mostly lie above the enthalpies. On r²SCAN+rVV10's structures the four shares were 4, 8, 50 and 52% in HSE06-D3(BJ); 11, 10, 39 and 46% in rev-vdW-DF2; 43, 42, 41 and 53% in RPBE; 4, 5, 35 and 24% in ωB97M-V.", "Energies are electronic ones, extrapolated to no smearing, with no zero-point, thermal or entropy terms and no spin–orbit coupling. They hold for this slab and coverage, and the slab's size wasn't varied for this case.", "These are differences between minima. No barrier was calculated, nor any decomposition of the ligands, and each gas is the one written molecule, though some would condense or form larger ones."], "values": [{"quantity": "energy to take up the last ligand", "definition": "[the surface with 1 PF₃ on its Ni atom] + PF₃ → [the surface with 2 PF₃ on its Ni atom]", "eV": {"r²SCAN+rVV10": -1.86, "rev-vdW-DF2": -1.44, "RPBE": -0.77}}, {"quantity": "energy for the atom to leave with its ligands", "definition": "[the surface with 2 PF₃ on its Ni atom] → [the surface without its Ni atom] + Ni(PF₃)₂", "eV": {"r²SCAN+rVV10": 3.31, "rev-vdW-DF2": 2.74, "RPBE": 1.5}}, {"quantity": "energy of the whole removal from this site", "definition": "[the starting surface] + 2 PF₃ → [the surface without its Ni atom] + Ni(PF₃)₂", "eV": {"r²SCAN+rVV10": -0.21, "rev-vdW-DF2": -0.07, "RPBE": -0.14}}, {"quantity": "energy of the whole removal from the bulk crystal", "definition": "[one Ni atom's share of the bulk crystal] + 2 PF₃ → Ni(PF₃)₂", "eV": {"r²SCAN+rVV10": 1.09, "rev-vdW-DF2": 1.07, "RPBE": 0.86}}], "notes": ["In the search for the surface with 1 PF₃ on its Ni atom, DFT met a form 0.77 eV lower in which a ligand broke up or bonded to another atom than a metal's. That form was passed over, so the state may be metastable.", "In the search for the surface with 2 PF₃ on its Ni atom, the learned potential met a form 0.38 eV below its own lowest, in which a ligand was no longer bonded to the reacting atom, and which DFT didn't calculate. That form was passed over, so the state may be metastable."], "states": {"about": "All of these are r²SCAN+rVV10's, unless a key names another method. An atom's number is its place in the cell, and a bonded neighbour is any atom within about 1.3 times the sum of the covalent radii. Atoms' moments are Hirshfeld's. Where a molecule has no bound empty level, its LUMO is a state of its box. A d band's centre is taken from 10 eV below the Fermi level to 5 eV above. The dipole is the whole cell's, and is positive where its positive end is on top. Numbers differ from state to state. Positions are those of the reacting atom, its ligands and their bonded neighbours, or of the atoms around a vacancy, with the vacuum along +z.", "each": [{"state": "the starting surface", "formula": "Ni₇₆", "bonded_neighbours_Å": {"Ni76": "Ni68 2.29, Ni63 2.29, Ni64 2.29"}, "bonds_that_tie_it_to_the_surface_Å": {"Ni76": [2.29, 2.29, 2.29]}, "bader_charges_e": {"Ni76": 0.11}, "moments_muB": {"cell": 57.76, "Ni76": 0.97}, "work_function_eV": 4.6, "d_band_centres_from_the_fermi_level_eV": {"Ni76": -1.44}, "cell's_moment_by_method_muB": {"r²SCAN+rVV10": 57.8, "rev-vdW-DF2": 52.6, "RPBE": 52.8}, "dipole_e_Å": 0.22, "positions_Å": "Ni63 7.34 4.24 9.96; Ni64 9.81 4.24 9.96; Ni68 8.58 6.38 9.96; Ni76 8.57 4.95 11.76"}, {"state": "the surface with 1 PF₃ on its Ni atom", "formula": "Ni₇₆PF₃", "other_starts_relaxed_by_dft_lie_higher_by_eV": [0.17], "bonded_neighbours_Å": {"Ni76": "P77 2.04, Ni68 2.29, Ni63 2.32, Ni64 2.38"}, "bonds_that_tie_it_to_the_surface_Å": {"Ni76": [2.29, 2.32, 2.38]}, "ligands'_bonds_to_metal_atoms_Å": ["PF₃: P77–Ni76 2.04"], "rise_from_its_starting_place_Å": 0.03, "bader_charges_e": {"Ni76": 0.07, "P77": 2.45, "sum over the ligands": -0.04}, "moments_muB": {"cell": 57.62, "Ni76": 0.47, "P77": -0.02}, "work_function_eV": 4.89, "d_band_centres_from_the_fermi_level_eV": {"Ni76": -1.58}, "dipole_e_Å": 0.01}, {"state": "the surface with 2 PF₃ on its Ni atom", "formula": "Ni₇₆P₂F₆", "other_starts_relaxed_by_dft_lie_higher_by_eV": [0.0, 0.0, 0.19], "bonded_neighbours_Å": {"Ni76": "P77 2.05, P81 2.05, Ni68 2.30, Ni63 2.30, Ni64 2.67"}, "bonds_that_tie_it_to_the_surface_Å": {"Ni76": [2.3, 2.3, 2.67]}, "ligands'_bonds_to_metal_atoms_Å": ["PF₃: P77–Ni76 2.05", "PF₃: P81–Ni76 2.05"], "rise_from_its_starting_place_Å": 0.09, "bader_charges_e": {"Ni76": -0.01, "P77": 2.43, "P81": 2.44, "sum over the ligands": -0.12}, "moments_muB": {"cell": 57.47, "Ni76": 0.12, "P77": -0.01, "P81": -0.01}, "work_function_eV": 5.06, "d_band_centres_from_the_fermi_level_eV": {"Ni76": -1.98}, "cell's_moment_by_method_muB": {"r²SCAN+rVV10": 57.5, "rev-vdW-DF2": 51.3, "RPBE": 51.7}, "dipole_e_Å": -0.11, "positions_Å": "Ni63 7.33 4.20 9.95; Ni64 9.79 4.25 10.00; Ni68 8.60 6.40 9.95; Ni76 8.13 5.21 11.85; P77 7.44 3.67 13.01; F78 5.94 3.20 12.98; F79 7.55 3.82 14.56; F80 8.12 2.26 12.90; P81 9.12 6.56 13.03; F82 10.69 6.66 12.93; F83 9.04 6.39 14.58; F84 8.80 8.10 13.00"}, {"state": "PF₃", "formula": "PF₃", "bader_charges_e": {"P1": 2.46}}, {"state": "the surface without its Ni atom", "formula": "Ni₇₅", "moments_muB": {"cell": 57.36}, "work_function_eV": 4.89, "dipole_e_Å": 0.0}, {"state": "Ni(PF₃)₂", "formula": "NiP₂F₆", "bonded_neighbours_Å": {"Ni1": "P6 2.02, P2 2.02"}, "bader_charges_e": {"Ni1": 0.1, "P2": 2.42, "P6": 2.42}, "homo_lumo_gap_eV": {"r²SCAN+rVV10": 2.71}, "positions_Å": "Ni1 7.64 7.83 8.87; P2 9.02 7.52 10.31; F3 10.50 7.80 9.87; F4 9.30 6.20 11.11; F5 8.97 8.49 11.54; P6 7.49 9.34 7.53; F7 6.96 10.71 8.07; F8 6.70 9.33 6.17; F9 8.86 9.83 6.96"}]}, "run_times": ["r²SCAN+rVV10 relaxation in our DFT code, with the learned potential PET-MAD choosing the steps, 10 runs (75 to 84 atoms): 393 to 1,965 s each on 32 vCPUs (AMD EPYC).", "r²SCAN+rVV10 single point in our DFT code, with a search for lower electronic states, 10 runs (75 to 84 atoms): 410 to 863 s each on 32 vCPUs (AMD EPYC).", "rev-vdW-DF2 single point in our DFT code, with a search for lower electronic states, 4 runs (75 to 84 atoms): 137 to 245 s each on 32 vCPUs (AMD EPYC).", "RPBE single point in our DFT code, with a search for lower electronic states, 4 runs (75 to 84 atoms): 139 to 265 s each on 32 vCPUs (AMD EPYC).", "search for low forms with the learned potential PET-MAD and D3(BJ), 3 runs (75 to 84 atoms): 1,038 to 1,345 s each on 16 vCPUs (AMD EPYC, Intel Xeon).", "anneals by molecular dynamics, and relaxations with a learned potential, and not DFT, 3 runs (75 to 84 atoms): 107 to 129 s each on one shared H100.", "search for a molecule's low forms with the learned potential OrbMol-v2, 2 runs (5 to 9 atoms): 12 to 58 s each on 8 vCPUs (AMD EPYC).", "r²SCAN+rVV10 relaxation of a molecule in our DFT code, with the learned potential OrbMol-v2 choosing the steps, 2 runs (4 to 9 atoms): 17 to 38 s each on 16 vCPUs (AMD EPYC).", "r²SCAN+rVV10 single point of a molecule in our DFT code, with a search for lower electronic states (4 atoms): 38 s on 8 vCPUs (AMD EPYC).", "rev-vdW-DF2 single point of a molecule in our DFT code, with a search for lower electronic states (4 atoms): 18 s on 8 vCPUs (AMD EPYC).", "RPBE single point of a molecule in our DFT code, with a search for lower electronic states (4 atoms): 12 s on 8 vCPUs (AMD EPYC).", "r²SCAN+rVV10 single point of a molecule in our DFT code, with a search for lower electronic states (9 atoms): 60 s on 16 vCPUs (AMD EPYC).", "rev-vdW-DF2 single point of a molecule in our DFT code, with a search for lower electronic states (9 atoms): 19 s on 16 vCPUs (AMD EPYC).", "RPBE single point of a molecule in our DFT code, with a search for lower electronic states (9 atoms): 13 s on 16 vCPUs (AMD EPYC).", "r²SCAN+rVV10 single point of the bulk crystal in our DFT code, with a search for lower electronic states (1 atoms): 4 s on 16 vCPUs (AMD EPYC).", "rev-vdW-DF2 single point of the bulk crystal in our DFT code, with a search for lower electronic states (1 atoms): 5 s on 16 vCPUs (AMD EPYC).", "RPBE single point of the bulk crystal in our DFT code, with a search for lower electronic states (1 atoms): 5 s on 16 vCPUs (AMD EPYC)."]}